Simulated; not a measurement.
{"formula": "KAlAs2O7", "space_group": "P-1", "property": "infrared spectrum", "method": {"name": "r²SCAN, from the harmonic vibrations at Γ and the Born charges", "program": "dft", "known_error": "In our tests of r²SCAN on 200 measured infrared and Raman lines of 41 crystals, half of the frequencies were within 1.6% and nine in ten within 7%, soft ones worst, but no intensity was compared with a measurement."}, "notes": ["By symmetry, the optical modes are 30Ag, seen in Raman spectra alone; and 33Au, seen in infrared spectra alone.", "Only a few kinds of bond are examined in naming a mode's motion, so it may also stretch others.", "The lines are at their harmonic, transverse frequencies. Stability away from Γ wasn't calculated. Intensities are areas, averaged over directions and for a mole of the formula as it's written. A relative one has the largest as 100, and is null where symmetry forbids the line. Only the main shares of the kinetic energy are given.", "The remaining notes are on the crystal's structure and ground state.", "The gap in r²SCAN is typically 20 to 30% too narrow, by our tests."], "structure": {"cell": {"a": 6.21, "b": 6.3, "c": 8.142, "alpha": 96.43, "beta": 104.74, "gamma": 102.87}, "sites": [["K", "1a", 0, 0, 0], ["K", "1b", 0, 0, 0.5], ["Al", "2i", 0.3763, 0.692, 0.2259], ["As", "2i", 0.173, 0.4678, 0.8109], ["As", "2i", 0.4872, 0.2459, 0.3357], ["O", "2i", 0.0955, 0.6909, 0.2775], ["O", "2i", 0.2153, 0.6503, 0.9865], ["O", "2i", 0.2235, 0.6282, 0.6512], ["O", "2i", 0.3191, 0.3825, 0.2198], ["O", "2i", 0.3371, 0.2898, 0.8212], ["O", "2i", 0.4216, 0.9947, 0.2203], ["O", "2i", 0.4564, 0.2468, 0.5328]], "relaxed_in": "r²SCAN", "starting_structure": "a measured one from the Crystallography Open Database"}, "values": {"infrared_active_lines": 33, "strongest_line_cm-1": 904, "its_intensity_km_per_mol": 878, "total_intensity_km_per_mol": 6323, "highest_polar_longitudinal_frequency_cm-1": 1000, "lines": [{"frequency_cm-1": 30, "symmetry": "Au", "relative_intensity": 3, "raman_active": false, "kinetic_energy": "K 92%"}, {"frequency_cm-1": 74, "symmetry": "Au", "relative_intensity": 2, "raman_active": false, "kinetic_energy": "K 95%"}, {"frequency_cm-1": 93, "symmetry": "Ag", "relative_intensity": null, "raman_active": true, "kinetic_energy": "O 53%, As 38%"}, {"frequency_cm-1": 103, "symmetry": "Ag", "relative_intensity": null, "raman_active": true, "kinetic_energy": "O 51%, As 41%", "motion": "shifts As₂O₇ groups"}, {"frequency_cm-1": 111, "symmetry": "Au", "relative_intensity": 3, "raman_active": false, "kinetic_energy": "K 88%"}, {"frequency_cm-1": 120, "symmetry": "Ag", "relative_intensity": null, "raman_active": true, "kinetic_energy": "O 76%, As 23%", "motion": "turns As₂O₇ groups"}, {"frequency_cm-1": 128, "symmetry": "Au", "relative_intensity": 3, "raman_active": false, "kinetic_energy": "K 90%"}, {"frequency_cm-1": 135, "symmetry": "Au", "relative_intensity": 1, "raman_active": false, "kinetic_energy": "K 40%, O 31%, As 28%"}, {"frequency_cm-1": 142, "symmetry": "Au", "relative_intensity": 4, "raman_active": false, "kinetic_energy": "K 77%"}, {"frequency_cm-1": 153, "symmetry": "Ag", "relative_intensity": null, "raman_active": true, "kinetic_energy": "As 49%, O 47%"}, {"frequency_cm-1": 157, "symmetry": "Ag", "relative_intensity": null, "raman_active": true, "kinetic_energy": "O 61%, As 36%"}, {"frequency_cm-1": 172, "symmetry": "Au", "relative_intensity": 1, "raman_active": false, "kinetic_energy": "O 58%, K 32%"}, {"frequency_cm-1": 182, "symmetry": "Au", "relative_intensity": 0, "raman_active": false, "kinetic_energy": "O 53%, K 27%, As 20%"}, {"frequency_cm-1": 188, "symmetry": "Ag", "relative_intensity": null, "raman_active": true, "kinetic_energy": "As 51%, O 44%"}, {"frequency_cm-1": 193, "symmetry": "Au", "relative_intensity": 2, "raman_active": false, "kinetic_energy": "O 50%, As 37%", "motion": "bends As₂O₇ groups"}, {"frequency_cm-1": 208, "symmetry": "Au", "relative_intensity": 2, "raman_active": false, "kinetic_energy": "O 65%, As 29%"}, {"frequency_cm-1": 209, "symmetry": "Ag", "relative_intensity": null, "raman_active": true, "kinetic_energy": "O 51%, As 43%"}, {"frequency_cm-1": 214, "symmetry": "Ag", "relative_intensity": null, "raman_active": true, "kinetic_energy": "O 61%, As 35%"}, {"frequency_cm-1": 233, "symmetry": "Ag", "relative_intensity": null, "raman_active": true, "kinetic_energy": "O 66%, As 29%", "motion": "bends As₂O₇ groups"}, {"frequency_cm-1": 239, "symmetry": "Au", "relative_intensity": 11, "raman_active": false, "kinetic_energy": "O 89%", "motion": "bends As₂O₇ groups"}, {"frequency_cm-1": 242, "symmetry": "Au", "relative_intensity": 1, "raman_active": false, "kinetic_energy": "O 66%, As 27%", "motion": "bends As₂O₇ groups"}, {"frequency_cm-1": 251, "symmetry": "Ag", "relative_intensity": null, "raman_active": true, "kinetic_energy": "O 70%, Al 17%", "motion": "bends As₂O₇ groups"}, {"frequency_cm-1": 268, "symmetry": "Au", "relative_intensity": 24, "raman_active": false, "kinetic_energy": "O 65%, As 24%", "motion": "bends As₂O₇ groups"}, {"frequency_cm-1": 281, "symmetry": "Ag", "relative_intensity": null, "raman_active": true, "kinetic_energy": "O 57%, Al 26%, As 16%", "motion": "bends As₂O₇ groups"}, {"frequency_cm-1": 286, "symmetry": "Au", "relative_intensity": 11, "raman_active": false, "kinetic_energy": "O 91%", "motion": "bends As₂O₇ groups"}, {"frequency_cm-1": 305, "symmetry": "Au", "relative_intensity": 25, "raman_active": false, "kinetic_energy": "O 75%", "motion": "bends As₂O₇ groups"}, {"frequency_cm-1": 306, "symmetry": "Ag", "relative_intensity": null, "raman_active": true, "kinetic_energy": "O 84%", "motion": "bends As₂O₇ groups"}, {"frequency_cm-1": 325, "symmetry": "Au", "relative_intensity": 24, "raman_active": false, "kinetic_energy": "O 64%, Al 20%, As 16%", "motion": "bends As₂O₇ groups"}, {"frequency_cm-1": 326, "symmetry": "Ag", "relative_intensity": null, "raman_active": true, "kinetic_energy": "O 75%, Al 19%", "motion": "bends As₂O₇ groups"}, {"frequency_cm-1": 327, "symmetry": "Au", "relative_intensity": 9, "raman_active": false, "kinetic_energy": "O 87%", "motion": "bends As₂O₇ groups"}, {"frequency_cm-1": 348, "symmetry": "Au", "relative_intensity": 13, "raman_active": false, "kinetic_energy": "O 66%, Al 20%", "motion": "bends As₂O₇ groups"}, {"frequency_cm-1": 351, "symmetry": "Ag", "relative_intensity": null, "raman_active": true, "kinetic_energy": "O 85%", "motion": "bends As₂O₇ groups"}, {"frequency_cm-1": 358, "symmetry": "Au", "relative_intensity": 5, "raman_active": false, "kinetic_energy": "O 67%, Al 19%", "motion": "bends As₂O₇ groups"}, {"frequency_cm-1": 382, "symmetry": "Ag", "relative_intensity": null, "raman_active": true, "kinetic_energy": "O 77%", "motion": "bends As₂O₇ groups"}, {"frequency_cm-1": 397, "symmetry": "Ag", "relative_intensity": null, "raman_active": true, "kinetic_energy": "O 85%", "motion": "bends As₂O₇ groups"}, {"frequency_cm-1": 416, "symmetry": "Ag", "relative_intensity": null, "raman_active": true, "kinetic_energy": "O 72%, Al 15%", "motion": "bends As₂O₇ groups"}, {"frequency_cm-1": 417, "symmetry": "Au", "relative_intensity": 40, "raman_active": false, "kinetic_energy": "O 67%, Al 26%", "motion": "bends As₂O₇ groups"}, {"frequency_cm-1": 441, "symmetry": "Ag", "relative_intensity": null, "raman_active": true, "kinetic_energy": "O 82%", "motion": "bends As₂O₇ groups"}, {"frequency_cm-1": 441, "symmetry": "Au", "relative_intensity": 20, "raman_active": false, "kinetic_energy": "O 62%, Al 21%, As 17%", "motion": "bends As₂O₇ groups"}, {"frequency_cm-1": 465, "symmetry": "Au", "relative_intensity": 8, "raman_active": false, "kinetic_energy": "O 53%, Al 27%, As 20%", "motion": "bends As₂O₇ groups"}, {"frequency_cm-1": 480, "symmetry": "Au", "relative_intensity": 49, "raman_active": false, "kinetic_energy": "O 48%, Al 45%", "motion": "stretches Al–O"}, {"frequency_cm-1": 483, "symmetry": "Ag", "relative_intensity": null, "raman_active": true, "kinetic_energy": "Al 57%, O 34%", "motion": "stretches Al–O"}, {"frequency_cm-1": 494, "symmetry": "Ag", "relative_intensity": null, "raman_active": true, "kinetic_energy": "O 48%, Al 47%", "motion": "stretches Al–O"}, {"frequency_cm-1": 497, "symmetry": "Au", "relative_intensity": 53, "raman_active": false, "kinetic_energy": "O 55%, Al 36%", "motion": "stretches Al–O"}, {"frequency_cm-1": 504, "symmetry": "Ag", "relative_intensity": null, "raman_active": true, "kinetic_energy": "O 78%", "motion": "bends As₂O₇ groups"}, {"frequency_cm-1": 508, "symmetry": "Au", "relative_intensity": 43, "raman_active": false, "kinetic_energy": "O 63%, Al 20%, As 16%", "motion": "bends As₂O₇ groups"}, {"frequency_cm-1": 511, "symmetry": "Ag", "relative_intensity": null, "raman_active": true, "kinetic_energy": "O 60%, Al 28%", "motion": "bends As₂O₇ groups"}, {"frequency_cm-1": 580, "symmetry": "Au", "relative_intensity": 17, "raman_active": false, "kinetic_energy": "O 77%, As 23%", "motion": "stretches As–O symmetrically"}, {"frequency_cm-1": 601, "symmetry": "Ag", "relative_intensity": null, "raman_active": true, "kinetic_energy": "O 76%, As 21%", "motion": "stretches As–O symmetrically"}, {"frequency_cm-1": 724, "symmetry": "Ag", "relative_intensity": null, "raman_active": true, "kinetic_energy": "O 89%", "motion": "stretches As–O antisymmetrically"}, {"frequency_cm-1": 728, "symmetry": "Au", "relative_intensity": 79, "raman_active": false, "kinetic_energy": "O 89%", "motion": "stretches As–O antisymmetrically"}, {"frequency_cm-1": 872, "symmetry": "Au", "relative_intensity": 76, "raman_active": false, "kinetic_energy": "O 85%", "motion": "stretches As–O antisymmetrically"}, {"frequency_cm-1": 875, "symmetry": "Ag", "relative_intensity": null, "raman_active": true, "kinetic_energy": "O 81%, As 19%", "motion": "stretches As–O antisymmetrically"}, {"frequency_cm-1": 879, "symmetry": "Au", "relative_intensity": 22, "raman_active": false, "kinetic_energy": "O 86%", "motion": "stretches As–O antisymmetrically"}, {"frequency_cm-1": 880, "symmetry": "Ag", "relative_intensity": null, "raman_active": true, "kinetic_energy": "O 86%", "motion": "stretches As–O antisymmetrically"}, {"frequency_cm-1": 886, "symmetry": "Ag", "relative_intensity": null, "raman_active": true, "kinetic_energy": "O 88%", "motion": "stretches As–O"}, {"frequency_cm-1": 895, "symmetry": "Au", "relative_intensity": 31, "raman_active": false, "kinetic_energy": "O 91%", "motion": "stretches As–O"}, {"frequency_cm-1": 901, "symmetry": "Ag", "relative_intensity": null, "raman_active": true, "kinetic_energy": "O 91%", "motion": "stretches As–O"}, {"frequency_cm-1": 904, "symmetry": "Au", "relative_intensity": 100, "raman_active": false, "kinetic_energy": "O 87%", "motion": "stretches As–O"}, {"frequency_cm-1": 917, "symmetry": "Ag", "relative_intensity": null, "raman_active": true, "kinetic_energy": "O 82%, As 18%", "motion": "stretches As–O antisymmetrically"}, {"frequency_cm-1": 924, "symmetry": "Au", "relative_intensity": 37, "raman_active": false, "kinetic_energy": "O 91%", "motion": "stretches As–O"}, {"frequency_cm-1": 967, "symmetry": "Ag", "relative_intensity": null, "raman_active": true, "kinetic_energy": "O 92%", "motion": "stretches As–O"}, {"frequency_cm-1": 996, "symmetry": "Au", "relative_intensity": 0, "raman_active": false, "kinetic_energy": "O 85%", "motion": "stretches As–O antisymmetrically"}]}, "ground_state": {"method": "r²SCAN", "program": "dft", "energy_above_hull_meV_per_atom": 0, "magnetic_order": "none"}, "notes_on_the_results": {"notes": ["The Born charges, as means over directions and each element's atoms, are 1.23 for K, 3.45 for Al, 3.38 for As and −1.63 for O. A line's dipole needn't follow from the mean Born charges, since their principal values run from −2.95 to −0.93 for O."]}, "run_times": {"this_property": ["r²SCAN DFPT Γ-point phonons, permittivity and Born charges with their ground state (22 atoms, 40 k-points, further k-points of its own for the field's response): 87 s on 16 vCPUs (Intel Xeon)."]}}